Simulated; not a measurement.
{"material": "amorphous Zr₀.₆Al₀.₄O₁.₈ on monolayer MoS₂", "family": "amorphous insulators on monolayer channels", "design": {"channel": "MoS2", "host": "Zr", "guest": "Al", "share": 0.4, "nitrogen": 0}, "what": "one periodic stack of amorphous Zr₀.₆Al₀.₄O₁.₈ and monolayer MoS₂, with two interfaces", "formula": "Al16Mo12Zr24H8O76S24", "method": "A stack is periodic, with one perfect trigonal prismatic sheet of 12 formula units between the two faces of a film of the insulator. The film was melted and quenched alone by the learned potential PET-MAD, with every mass set to 25 u, and four hydrogens on each face, which extra anions balance (two H₂O in an oxide). Restraints kept it within 21 Å, the anions apart, and each hydrogen on an anion near its face. That potential, with D3's dispersion, laid the sheet on the film and set the stack's height. Then r²SCAN+rVV10 relaxed its atoms for up to about eight steps at Γ, and r²SCAN at one other k-point lined up the sheet and the film's middle by the potentials at their atoms. The insulator's edges are medians over 6 cells of the glass alone, which PET-MAD quenched and r²SCAN relaxed. They are from PBE0 with 1/ε∞ of exact exchange, in one snapshot of PET-MAD's zero-point and 300 K vibrations. The sheet is cut from the 2H crystal, as r²SCAN+rVV10 relaxes that. Its edges are the free sheet's in HSE06, each moved as spin–orbit coupling moves r²SCAN's. The code is our DFT code, but for the crystal, the spin–orbit shifts and the glass's ε∞, which are VASP's.", "check_against_measurements": {"summary": "This method failed its check, against 20 barriers for holes by photoemission on MoS₂ and WS₂ of one or more layers. A change of insulator was 1.31 eV off (root mean square), where 0.5 was allowed and predicting no change gives 1.28. The values were 1.0 eV off, and the worst, one each of TiO₂ and ZnO, 2.5 eV. Three changes of channel on silica were 0.95 eV off, against 0.57. Six conduction edges by internal photoemission were from 0.4 eV too low to 1.4 eV too high. These figures are from before hydrogen was tethered to the anions in the melt. The channel's gap, which the barrier for electrons subtracts, is unchecked, as are the density, the permittivity and the bonds.", "properties": {}}, "caveats": ["The barriers rest on the dipoles of the film's faces, which the potential and the assumed amount of hydrogen set, and the standard errors leave that out. The potential feels no long-range field, and nothing keeps a film unpolarised. So a stack's barriers are for the film's middle, between faces whose own can differ by 2 eV. An insulator that is grown on a sheet may meet it quite differently, and its screening of the sheet's gap isn't included.", "A stack has a gap if r²SCAN gives it over 0.3 eV at its one k-point. The others are averaged in, and the mean is unsound if they are the majority.", "By our own rule, a cell is partly crystallised if its cations' strongest Bragg peak is over half a perfect crystal's. Glassy ones have 0.15 to 0.4 of it, and some lie between.", "The hybrid's gaps of these glasses can miss those of real films by about 2 eV either way. Silica's is 9.9 eV against a measured 8.9 (Afanas'ev and Stesmans, 2000).", "The quick quench leaves defects in some films, such as molecules of water, or silicon with under four anions."], "against_photoemission": "This very pair wasn't compared. In the check's ZrO₂ on monolayer MoS₂, the barrier for holes is 1.51 eV below one group's measured value. In the check's ZrO₂ on multilayer MoS₂, the barrier for holes is 0.23 eV above one group's measured value. Those two groups' measurements conflict by about 1.7 eV, once the calculated change with thickness is allowed for. This design may miss by another amount.", "this_stack": {"electron_barrier_ev": 2.147, "hole_barrier_ev": 1.844, "r2scan_gap_at_one_k_point_ev": 2.113}, "mean_of_all_stacks": {"electron_barrier_ev": 2.16, "hole_barrier_ev": 1.831, "percent_with_a_gap": 100.0}, "partly_crystallised": false, "strongest_bragg_peak_of_the_cations": 0.436, "closest_pair_across_without_hydrogen": {"atoms": "S–O", "angstrom": 2.73}, "hydrogens_on_no_anion": 0, "oxygens_with_two_or_more_hydrogens": 0, "quench_ps": 14.4, "structure_from_learned_potential": {"lattice_angstrom": [[11.0, 0.0, 0.0], [-5.5, 9.526, 0.0], [0.0, 0.0, 23.485]], "sites_fractional": [["Mo", 0.1442, 0.6605, 0.0569], ["S", 0.8129, 0.3282, 0.9924], ["S", 0.8132, 0.3283, 0.1248], ["Mo", 0.3112, 0.995, 0.0574], ["S", 0.9771, 0.6613, 0.9916], ["S", 0.9802, 0.6623, 0.1241], ["Mo", 0.146, 0.1614, 0.0588], ["S", 0.8116, 0.828, 0.993], ["S", 0.8144, 0.8301, 0.1255], ["Mo", 0.3131, 0.4946, 0.059], ["S", 0.9797, 0.1616, 0.9927], ["S", 0.9796, 0.1626, 0.1248], ["Mo", 0.4795, 0.8286, 0.0586], ["S", 0.1461, 0.4931, 0.9921], ["S", 0.1454, 0.4959, 0.1243], ["Mo", 0.4792, 0.3282, 0.0595], ["S", 0.1446, 0.9954, 0.9919], ["S", 0.1457, 0.9949, 0.1245], ["Mo", 0.6467, 0.6624, 0.0598], ["S", 0.3134, 0.3277, 0.9932], ["S", 0.3121, 0.3279, 0.1254], ["Mo", 0.8131, 0.995, 0.0589], ["S", 0.481, 0.6621, 0.9937], ["S", 0.4789, 0.6629, 0.1254], ["Mo", 0.6466, 0.1615, 0.0587], ["S", 0.3132, 0.8282, 0.9912], ["S", 0.3083, 0.8275, 0.1219], ["Mo", 0.8121, 0.4946, 0.0587], ["S", 0.4805, 0.1634, 0.9924], ["S", 0.4782, 0.1596, 0.1248], ["Mo", 0.9785, 0.8286, 0.0584], ["S", 0.6448, 0.4951, 0.9934], ["S", 0.6462, 0.4949, 0.1256], ["Mo", 0.9792, 0.328, 0.0585], ["S", 0.647, 0.9951, 0.9925], ["S", 0.6463, 0.9951, 0.125], ["O", 0.6135, 0.3602, 0.2781], ["Al", 0.6027, 0.1974, 0.7134], ["O", 0.6674, 0.2229, 0.4889], ["O", 0.8728, 0.3317, 0.8193], ["Zr", 0.6282, 0.5942, 0.4428], ["O", 0.4565, 0.7136, 0.6961], ["O", 0.3645, 0.1034, 0.5046], ["Zr", 0.1742, 0.095, 0.7798], ["O", 0.1327, 0.3524, 0.3546], ["Zr", 0.0592, 0.6993, 0.6154], ["O", 0.6389, 0.9215, 0.4165], ["O", 0.3419, 0.788, 0.3323], ["Al", 0.06, 0.2393, 0.6703], ["O", 0.7635, 0.8904, 0.5604], ["O", 0.6074, 0.0339, 0.5867], ["Zr", 0.5308, 0.1604, 0.5635], ["O", 0.5147, 0.0105, 0.7169], ["O", 0.8401, 0.6183, 0.2554], ["Al", 0.4105, 0.2725, 0.6668], ["O", 0.7393, 0.7511, 0.728], ["O", 0.7606, 0.5258, 0.4164], ["O", 0.1979, 0.4151, 0.663], ["O", 0.5712, 0.0323, 0.8511], ["O", 0.0326, 0.1865, 0.7434], ["Zr", 0.0391, 0.2611, 0.4911], ["O", 0.4533, 0.408, 0.4523], ["Al", 0.5602, 0.632, 0.7042], ["O", 0.6243, 0.6274, 0.5252], ["Zr", 0.3311, 0.2766, 0.5175], ["O", 0.3261, 0.7674, 0.7897], ["O", 0.6999, 0.9395, 0.6613], ["O", 0.7465, 0.5206, 0.7851], ["O", 0.1834, 0.6876, 0.5524], ["O", 0.5163, 0.4347, 0.699], ["O", 0.0228, 0.9953, 0.3439], ["O", 0.2906, 0.8186, 0.4561], ["O", 0.6634, 0.2787, 0.3681], ["O", 0.3411, 0.5083, 0.8902], ["O", 0.2343, 0.392, 0.5402], ["O", 0.4618, 0.5566, 0.7737], ["O", 0.4264, 0.0665, 0.2793], ["Al", 0.9602, 0.3078, 0.3572], ["O", 0.7815, 0.3305, 0.7102], ["Zr", 0.853, 0.4235, 0.4953], ["O", 0.0745, 0.2296, 0.8559], ["O", 0.2723, 0.5831, 0.4389], ["Zr", 0.8415, 0.9682, 0.7206], ["O", 0.8268, 0.7877, 0.4384], ["Zr", 0.2665, 0.6105, 0.7365], ["O", 0.7824, 0.8276, 0.3024], ["O", 0.9831, 0.919, 0.7662], ["Al", 0.3183, 0.8724, 0.2734], ["O", 0.2825, 0.086, 0.3894], ["O", 0.9549, 0.703, 0.3508], ["O", 0.4374, 0.7199, 0.5815], ["O", 0.4711, 0.0308, 0.4048], ["Al", 0.8552, 0.4423, 0.7738], ["Al", 0.2485, 0.3936, 0.8363], ["O", 0.8496, 0.5902, 0.5341], ["O", 0.2426, 0.7078, 0.6617], ["O", 0.0429, 0.4444, 0.5192], ["Al", 0.952, 0.7223, 0.4252], ["O", 0.5084, 0.6397, 0.3916], ["O", 0.7588, 0.3495, 0.5833], ["Al", 0.3025, 0.9826, 0.445], ["Al", 0.9698, 0.2549, 0.8002], ["O", 0.0909, 0.905, 0.4491], ["Zr", 0.9373, 0.9268, 0.5124], ["O", 0.2537, 0.9926, 0.8162], ["Zr", 0.6968, 0.5223, 0.5904], ["O", 0.4185, 0.8487, 0.222], ["Zr", 0.4621, 0.2083, 0.3443], ["O", 0.894, 0.2108, 0.6445], ["O", 0.0052, 0.6014, 0.7529], ["O", 0.3217, 0.2898, 0.8154], ["O", 0.0318, 0.8522, 0.5695], ["O", 0.6147, 0.6346, 0.631], ["O", 0.0061, 0.0563, 0.6528], ["O", 0.4015, 0.3491, 0.3379], ["O", 0.2673, 0.138, 0.7053], ["Al", 0.6034, 0.734, 0.5755], ["O", 0.8076, 0.0671, 0.7903], ["Zr", 0.6795, 0.1305, 0.4157], ["O", 0.3074, 0.2304, 0.6063], ["Zr", 0.4526, 0.8744, 0.6425], ["Zr", 0.421, 0.7842, 0.4034], ["Zr", 0.217, 0.5354, 0.5907], ["O", 0.1541, 0.4354, 0.7876], ["O", 0.5396, 0.2294, 0.6501], ["Al", 0.1167, 0.0676, 0.4078], ["O", 0.0864, 0.8437, 0.6777], ["Zr", 0.416, 0.9727, 0.7954], ["O", 0.8231, 0.1273, 0.3499], ["Zr", 0.8141, 0.941, 0.3691], ["Al", 0.1697, 0.6417, 0.4781], ["O", 0.9058, 0.3031, 0.4319], ["Zr", 0.3173, 0.4299, 0.3901], ["Zr", 0.9169, 0.7168, 0.7317], ["O", 0.3443, 0.9779, 0.6107], ["O", 0.9554, 0.0571, 0.4419], ["O", 0.5344, 0.3544, 0.5524], ["O", 0.8539, 0.6086, 0.654], ["Zr", 0.5306, 0.4181, 0.7847], ["Zr", 0.1626, 0.0198, 0.6201], ["O", 0.0222, 0.4982, 0.6279], ["O", 0.2009, 0.2452, 0.4421], ["O", 0.1559, 0.8592, 0.2604], ["Al", 0.8612, 0.3525, 0.6417], ["O", 0.8808, 0.1482, 0.5374], ["O", 0.5246, 0.2258, 0.7731], ["Zr", 0.7974, 0.4833, 0.3288], ["O", 0.1092, 0.1056, 0.5371], ["O", 0.0093, 0.608, 0.4499], ["O", 0.9267, 0.4213, 0.3182], ["Al", 0.7792, 0.0501, 0.5975], ["Zr", 0.9743, 0.8278, 0.2884], ["H", 0.4682, 0.8031, 0.2352], ["H", 0.7922, 0.5864, 0.2194], ["H", 0.4943, 0.1041, 0.2489], ["H", 0.5765, 0.4059, 0.2548], ["H", 0.3664, 0.6021, 0.8849], ["H", 0.0412, 0.2033, 0.8947], ["H", 0.6276, 0.1279, 0.8641], ["H", 0.7216, 0.0437, 0.8112]]}, "structure_after_r2scan": {"lattice_angstrom": [[11.0, 0.0, 0.0], [-5.5, 9.526, 0.0], [0.0, 0.0, 23.485]], "sites_fractional": [["Mo", 0.119, 0.6995, 0.0532], ["S", 0.7856, 0.3658, 0.9874], ["S", 0.7859, 0.3671, 0.1206], ["Mo", 0.2848, 0.0326, 0.0528], ["S", 0.9518, 0.6991, 0.9868], ["S", 0.9526, 0.6997, 0.1197], ["Mo", 0.1184, 0.1988, 0.0546], ["S", 0.7856, 0.8672, 0.987], ["S", 0.7856, 0.8653, 0.1202], ["Mo", 0.2853, 0.5319, 0.0538], ["S", 0.952, 0.1996, 0.988], ["S", 0.9518, 0.1999, 0.1209], ["Mo", 0.4516, 0.8666, 0.0541], ["S", 0.119, 0.532, 0.9871], ["S", 0.1198, 0.5341, 0.1204], ["Mo", 0.4514, 0.3654, 0.0539], ["S", 0.118, 0.0333, 0.9869], ["S", 0.1185, 0.0313, 0.1203], ["Mo", 0.6193, 0.6994, 0.0532], ["S", 0.2838, 0.3634, 0.9881], ["S", 0.2855, 0.3659, 0.1209], ["Mo", 0.7854, 0.0328, 0.0544], ["S", 0.4522, 0.7006, 0.988], ["S", 0.4531, 0.6992, 0.1194], ["Mo", 0.6192, 0.1999, 0.0542], ["S", 0.2858, 0.866, 0.9864], ["S", 0.2841, 0.8671, 0.1191], ["Mo", 0.7853, 0.5326, 0.0535], ["S", 0.453, 0.1999, 0.987], ["S", 0.451, 0.1983, 0.1202], ["Mo", 0.9519, 0.866, 0.0533], ["S", 0.6179, 0.5317, 0.9869], ["S", 0.6186, 0.5329, 0.12], ["Mo", 0.9526, 0.3669, 0.0541], ["S", 0.6195, 0.0337, 0.9882], ["S", 0.6178, 0.0323, 0.1209], ["O", 0.6275, 0.3509, 0.2791], ["Al", 0.6118, 0.1878, 0.7128], ["O", 0.6799, 0.2076, 0.4918], ["O", 0.9061, 0.328, 0.819], ["Zr", 0.6366, 0.5874, 0.4465], ["O", 0.4445, 0.6898, 0.704], ["O", 0.3762, 0.0952, 0.5043], ["Zr", 0.1801, 0.1033, 0.789], ["O", 0.1447, 0.3436, 0.3538], ["Zr", 0.0504, 0.6805, 0.6099], ["O", 0.6512, 0.9157, 0.4169], ["O", 0.3546, 0.7831, 0.3299], ["Al", 0.06, 0.2173, 0.668], ["O", 0.7604, 0.8606, 0.5685], ["O", 0.6128, 0.0186, 0.5888], ["Zr", 0.5331, 0.1456, 0.5672], ["O", 0.5179, 0.0026, 0.717], ["O", 0.8478, 0.6087, 0.2584], ["Al", 0.4071, 0.2647, 0.6729], ["O", 0.7502, 0.7365, 0.7283], ["O", 0.7645, 0.5185, 0.4195], ["O", 0.1977, 0.3838, 0.6538], ["O", 0.5708, 1.0, 0.8509], ["O", 0.0304, 0.1751, 0.7417], ["Zr", 0.0484, 0.2438, 0.4935], ["O", 0.4615, 0.4026, 0.4543], ["Al", 0.56, 0.6195, 0.7124], ["O", 0.6346, 0.6043, 0.5311], ["Zr", 0.3413, 0.2682, 0.519], ["O", 0.3097, 0.7756, 0.7864], ["O", 0.698, 0.9208, 0.6657], ["O", 0.7744, 0.5113, 0.7853], ["O", 0.1756, 0.6581, 0.5482], ["O", 0.5052, 0.4199, 0.7116], ["O", 0.0323, 0.9883, 0.3444], ["O", 0.3067, 0.8174, 0.4554], ["O", 0.6738, 0.2742, 0.3712], ["O", 0.3351, 0.5224, 0.8882], ["O", 0.2484, 0.3914, 0.5346], ["O", 0.5179, 0.5693, 0.7911], ["O", 0.4382, 0.0564, 0.277], ["Al", 0.974, 0.3035, 0.3596], ["O", 0.7936, 0.3124, 0.711], ["Zr", 0.8605, 0.4066, 0.5005], ["O", 0.062, 0.1654, 0.8492], ["O", 0.2772, 0.5778, 0.4362], ["Zr", 0.8476, 0.9509, 0.7215], ["O", 0.8372, 0.7786, 0.4475], ["Zr", 0.2313, 0.6177, 0.7339], ["O", 0.7907, 0.8225, 0.304], ["O", 0.9995, 0.912, 0.7653], ["Al", 0.3217, 0.8641, 0.2719], ["O", 0.295, 0.0817, 0.3881], ["O", 0.9585, 0.6964, 0.3553], ["O", 0.4425, 0.7016, 0.5845], ["O", 0.4828, 0.0239, 0.4026], ["Al", 0.8765, 0.4283, 0.7723], ["Al", 0.3433, 0.4682, 0.8204], ["O", 0.8702, 0.5749, 0.5457], ["O", 0.2507, 0.7086, 0.6531], ["O", 0.0174, 0.3919, 0.5345], ["Al", 0.9625, 0.7174, 0.4299], ["O", 0.5174, 0.6335, 0.3941], ["O", 0.7596, 0.3304, 0.5876], ["Al", 0.3135, 0.9788, 0.444], ["Al", 0.9619, 0.2135, 0.8039], ["O", 0.1067, 0.8991, 0.4482], ["Zr", 0.9367, 0.926, 0.5167], ["O", 0.2706, 0.0112, 0.8249], ["Zr", 0.698, 0.4992, 0.596], ["O", 0.393, 0.8188, 0.2154], ["Zr", 0.4745, 0.2005, 0.3431], ["O", 0.896, 0.1904, 0.6403], ["O", 0.0253, 0.5884, 0.7501], ["O", 0.349, 0.3064, 0.8198], ["O", 0.039, 0.8479, 0.5687], ["O", 0.6047, 0.6026, 0.6376], ["O", 0.0071, 0.0356, 0.6525], ["O", 0.4177, 0.345, 0.3398], ["O", 0.2675, 0.1288, 0.7109], ["Al", 0.6024, 0.7042, 0.5809], ["O", 0.802, 0.0401, 0.7914], ["Zr", 0.6897, 0.1236, 0.417], ["O", 0.3166, 0.2207, 0.6086], ["Zr", 0.4625, 0.86, 0.646], ["Zr", 0.4335, 0.779, 0.401], ["Zr", 0.2224, 0.5197, 0.5914], ["O", 0.2096, 0.4557, 0.7773], ["O", 0.5474, 0.2364, 0.6541], ["Al", 0.1275, 0.0584, 0.4083], ["O", 0.0906, 0.8257, 0.6751], ["Zr", 0.4209, 0.9778, 0.7976], ["O", 0.8337, 0.1247, 0.3503], ["Zr", 0.8264, 0.9407, 0.3693], ["Al", 0.1842, 0.6454, 0.474], ["O", 0.9214, 0.2947, 0.4347], ["Zr", 0.3279, 0.4217, 0.3908], ["Zr", 0.9285, 0.7087, 0.7328], ["O", 0.3582, 0.9778, 0.6121], ["O", 0.9664, 0.0481, 0.4409], ["O", 0.5442, 0.3391, 0.5514], ["O", 0.856, 0.594, 0.6582], ["Zr", 0.5582, 0.4053, 0.792], ["Zr", 0.1729, 0.0077, 0.6217], ["O", 0.032, 0.49, 0.6367], ["O", 0.2103, 0.2363, 0.4419], ["O", 0.1608, 0.8547, 0.2622], ["Al", 0.8723, 0.3367, 0.6416], ["O", 0.8879, 0.0964, 0.5361], ["O", 0.5422, 0.2145, 0.7763], ["Zr", 0.8069, 0.4768, 0.3328], ["O", 0.1252, 0.103, 0.5368], ["O", 0.0137, 0.5948, 0.4531], ["O", 0.9394, 0.4189, 0.3226], ["Al", 0.7791, 0.0251, 0.5992], ["Zr", 0.9792, 0.8184, 0.291], ["H", 0.4293, 0.7602, 0.2279], ["H", 0.8304, 0.5704, 0.2205], ["H", 0.5038, 0.0933, 0.2457], ["H", 0.5941, 0.4019, 0.2568], ["H", 0.3401, 0.6116, 0.8917], ["H", 0.0928, 0.2022, 0.8871], ["H", 0.6067, 0.0566, 0.8848], ["H", 0.7157, 0.0133, 0.8132]]}, "definitions": "The barrier for holes is the channel's valence edge less the insulator's, and that for electrons is the insulator's conduction edge less the channel's. By our own rule, the glass's valence edge passes over one filled level for every 20 anions, which in oxides usually puts it 0.2 to 0.7 eV under the highest, and with nitrogen can put it further. Its conduction edge passes over up to as many empty levels that are spread over fewer than ten atoms.", "run_times": ["r²SCAN and HSE06 on the channel in our DFT code, 2 runs (3 to 12 atoms): 8 to 30 s each on 16 vCPUs (AMD EPYC, Intel Xeon).", "melt, quench and vibrations of the glass with PET-MAD, 6 runs (112 atoms): 2,454 to 3,212 s each on 4 vCPUs (AMD EPYC).", "r²SCAN relaxation of the glass in our DFT code, 6 runs (112 atoms): 98 to 473 s each on 16 vCPUs (AMD EPYC, Intel Xeon).", "levels of the glass in our DFT code, once with HSE06 and twice with dielectric-dependent PBE0, 6 runs (112 atoms): 279 to 484 s each on 16 vCPUs (AMD EPYC, Intel Xeon).", "melt and quench of the film with PET-MAD, 16 runs (124 atoms): 737 to 2,290 s each on 4 vCPUs (AMD EPYC, Intel Xeon).", "relaxation of the sheet on the film with PET-MAD and D3, 16 runs (160 atoms): 459 to 663 s each on 4 vCPUs (AMD EPYC).", "r²SCAN+rVV10 relaxation of the stack in our DFT code, 16 runs (160 atoms): 52 to 189 s each on 16 vCPUs (AMD EPYC, Intel Xeon)."]}